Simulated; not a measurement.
{"material": "amorphous Si₅₂Mg₄₈ oxide", "family": "silicate glasses and oxynitrides", "design": {"base": "Si", "second": "Mg", "second_percent": 48, "third": null, "third_percent": 0, "fourth": null, "fourth_percent": 0, "nitrogen": 0}, "nominal_atomic_percent": {"Mg": 19.05, "O": 60.32, "Si": 20.63}, "method": "One cell of this glass, which learned potentials quenched from the melt and DFT then relaxed. One cell's values scatter about the glass's. Springs kept the hot anions from pairing. So fast a quench leaves more disorder than a real glass has, and the composition may really crystallise or unmix. VASP then calculated the cells in r²SCAN+rVV10 at one k-point, without spin. A cell counts as relaxed if no force is over 0.15 eV/Å. A learned potential proposes how the ions follow a strain or a field, and directions in which it slides are pinned. That can leave one cell's modulus a fifth too high. The moduli are Voigt's averages, an upper bound. Neighbours are counted within 1.32 times the cation's usual distance to its three nearest anions, and their means are over the cations. The mean bond length averages each kind of bond's median. The formation energy is from the elements' crystals and molecules, whose runs had their own cutoff and k-meshes, with no correction. The electrons' responses are plain r²SCAN's. The spectrum is of independent electrons on a finer mesh, with the empty bands raised by HSE06's shift. Tauc's line is fitted where α is 30,000 to 200,000 per cm, and no gap is given where it ends well below the cells' lowest transitions. The index is at 633 nm, from ε∞ in a finite field, with that spectrum's dispersion.", "check_against_measurements": {"summary": "Against measurements on dense films and bulk glasses of oxides and oxynitrides, this method's mean error, and its root-mean-square error in a change, were: density 1% low and 5% (45 cases); Young's modulus 18% low and 21% (29 cases); index 1% high and 3% (34 cases); dielectric constant κ 3% low and 37% (76 cases); Tauc gap 13% low and 23% (31 cases, and 1 with no value). Over amorphous materials of all sorts, they were 1% high and 2% for 50 bond lengths, and 1% high and 13% for 53 coordination numbers. No formation energy or thermal conductivity was compared.", "properties": {"density": {"bar": "met", "least_change_taken_as_resolved": "12%"}, "Young's modulus": {"bar": "missed, with an error in a change of 21% (23% among films), against a bar of 11% and 64% for predicting no change", "least_change_taken_as_resolved": "26%"}, "refractive index": {"bar": "missed, with an error in a change of 4.1% among films, against a bar of 3.5% and 19% for predicting no change", "least_change_taken_as_resolved": "7%"}, "dielectric constant κ": {"bar": "missed, with an error in a change of 37% (45% among films), against a bar of 15% and 90% for predicting no change", "least_change_taken_as_resolved": "57%"}, "Tauc gap": {"bar": "missed, with an error in a change of 23%, against a bar of 9% and 39% for predicting no change", "least_change_taken_as_resolved": "26%"}, "mean bond length": {"bar": "missed, with an error in a change of 2.7% among films, against a bar of 2% and 22% for predicting no change", "least_change_taken_as_resolved": "4%"}, "mean coordination number": {"bar": "missed, with an error in a change of 13% (15% among films), against a bar of 10% and 69% for predicting no change", "least_change_taken_as_resolved": "17%"}}}, "atoms_in_the_cell": {"Mg": 19, "O": 61, "Si": 21}, "density_g_per_cm3": 2.795, "youngs_modulus_gpa": 96.103, "mean_coordination": 4.4, "mean_bond_length_angstrom": 1.842, "formation_energy_ev_per_atom": -2.987, "bulk_modulus_gpa": 68.038, "shear_modulus_gpa": 37.998, "failures": [], "structure_from_the_learned_potential": {"cubic_cell_side_angstrom": 10.662, "positions_angstrom": {"Mg": [[5.788, 10.314, 10.518], [8.125, 2.588, 10.48], [0.035, 3.333, 4.344], [3.203, 9.266, 10.132], [3.292, 7.635, 5.013], [4.143, 5.462, 8.074], [8.4, 4.275, 2.465], [0.386, 8.23, 1.198], [2.863, 10.576, 5.191], [9.93, 3.339, 7.313], [7.936, 5.383, 8.313], [4.466, 5.893, 2.478], [2.57, 2.403, 6.97], [5.457, 7.621, 0.599], [0.117, 6.831, 8.609], [1.151, 0.266, 2.526], [7.659, 9.741, 6.528], [1.969, 1.301, 10.103], [1.549, 5.571, 2.795]], "O": [[6.265, 8.453, 7.177], [9.459, 5.137, 3.832], [10.022, 7.318, 5.332], [3.726, 7.352, 10.004], [7.435, 10.336, 1.512], [2.487, 5.216, 9.347], [1.767, 10.184, 9.253], [6.165, 5.853, 7.709], [2.984, 10.463, 3.245], [9.222, 8.801, 0.031], [9.105, 2.405, 5.438], [3.604, 7.837, 3.111], [4.592, 9.385, 1.149], [0.45, 8.741, 7.451], [5.901, 1.409, 2.996], [6.444, 2.637, 6.159], [3.856, 1.262, 10.424], [0.921, 3.73, 2.726], [6.655, 9.506, 3.921], [2.078, 9.218, 1.254], [7.532, 4.47, 10.024], [6.736, 8.508, 10.115], [8.651, 2.196, 8.519], [6.411, 1.466, 10.011], [4.71, 4.02, 3.15], [4.649, 9.815, 8.839], [8.77, 7.211, 8.661], [3.961, 1.62, 5.624], [6.6, 7.058, 5.13], [5.488, 5.726, 0.704], [0.209, 7.005, 2.716], [4.018, 9.325, 6.137], [6.025, 7.219, 2.543], [10.156, 9.953, 2.015], [4.262, 6.749, 6.445], [2.774, 5.876, 1.357], [4.989, 3.683, 9.946], [1.57, 2.716, 8.727], [7.234, 3.585, 3.973], [10.435, 0.542, 8.128], [4.591, 2.11, 8.006], [8.326, 0.907, 3.548], [1.662, 8.689, 5.12], [9.203, 10.358, 5.691], [8.228, 9.926, 8.498], [8.432, 7.613, 3.342], [2.269, 5.723, 4.606], [8.336, 4.436, 6.59], [1.829, 0.488, 6.741], [6.0, 0.222, 6.804], [1.04, 7.108, 10.324], [0.795, 3.852, 6.014], [3.066, 4.362, 6.877], [9.393, 3.059, 1.365], [0.241, 1.255, 4.09], [10.552, 4.799, 8.57], [1.004, 1.599, 1.089], [9.097, 0.697, 10.509], [1.278, 6.481, 6.83], [6.687, 3.486, 1.508], [0.84, 4.06, 0.215]], "Si": [[6.14, 4.424, 0.172], [9.004, 10.153, 0.97], [5.93, 3.067, 2.981], [9.044, 0.684, 8.851], [4.958, 2.074, 9.621], [1.9, 5.086, 6.039], [5.026, 9.586, 7.32], [1.055, 10.272, 7.823], [0.365, 3.047, 1.383], [6.872, 7.838, 3.706], [9.722, 6.746, 3.819], [6.997, 0.185, 3.032], [0.701, 7.875, 6.051], [7.73, 3.376, 5.564], [1.193, 4.165, 9.321], [2.514, 6.42, 10.534], [5.835, 6.947, 6.577], [8.168, 8.481, 9.441], [5.233, 1.672, 6.56], [9.469, 0.884, 4.703], [3.368, 9.208, 2.28]]}}, "structure_relaxed_by_dft": {"cubic_cell_side_angstrom": 10.64, "positions_angstrom": {"Mg": [[5.794, 10.287, 10.504], [8.106, 2.582, 10.473], [0.034, 3.318, 4.329], [3.203, 9.265, 10.116], [3.295, 7.627, 5.012], [4.156, 5.419, 8.071], [8.36, 4.278, 2.452], [0.39, 8.22, 1.188], [2.862, 10.556, 5.177], [9.918, 3.332, 7.285], [7.945, 5.358, 8.306], [4.448, 5.879, 2.477], [2.569, 2.394, 6.947], [5.442, 7.603, 0.596], [0.117, 6.83, 8.581], [1.162, 0.272, 2.52], [7.657, 9.699, 6.507], [1.958, 1.304, 10.079], [1.547, 5.567, 2.793]], "O": [[6.26, 8.423, 7.168], [9.423, 5.129, 3.822], [10.0, 7.3, 5.32], [3.719, 7.353, 9.986], [7.415, 10.308, 1.516], [2.484, 5.203, 9.328], [1.767, 10.167, 9.23], [6.166, 5.82, 7.707], [2.99, 10.451, 3.24], [9.204, 8.785, 0.034], [9.088, 2.392, 5.432], [3.607, 7.819, 3.108], [4.599, 9.368, 1.154], [0.45, 8.725, 7.434], [5.874, 1.4, 2.999], [6.433, 2.639, 6.158], [3.84, 1.259, 10.416], [0.925, 3.729, 2.721], [6.614, 9.478, 3.923], [2.082, 9.204, 1.25], [7.531, 4.467, 10.025], [6.721, 8.483, 10.094], [8.63, 2.213, 8.505], [6.402, 1.459, 9.991], [4.678, 4.019, 3.158], [4.652, 9.802, 8.831], [8.755, 7.198, 8.632], [3.956, 1.615, 5.599], [6.598, 7.028, 5.123], [5.453, 5.713, 0.693], [0.208, 6.992, 2.702], [4.005, 9.299, 6.132], [6.017, 7.184, 2.532], [10.142, 9.934, 2.025], [4.255, 6.727, 6.447], [2.764, 5.865, 1.353], [4.984, 3.679, 9.894], [1.562, 2.712, 8.7], [7.21, 3.573, 3.962], [10.41, 0.555, 8.112], [4.573, 2.081, 7.987], [8.298, 0.894, 3.56], [1.658, 8.683, 5.093], [9.211, 10.317, 5.69], [8.214, 9.903, 8.479], [8.414, 7.622, 3.328], [2.276, 5.725, 4.593], [8.329, 4.439, 6.569], [1.822, 0.494, 6.716], [6.0, 0.212, 6.779], [1.033, 7.101, 10.296], [0.799, 3.85, 5.993], [3.074, 4.344, 6.863], [9.359, 3.045, 1.383], [0.248, 1.253, 4.075], [10.525, 4.804, 8.529], [0.999, 1.599, 1.084], [9.072, 0.698, 10.492], [1.289, 6.476, 6.812], [6.648, 3.472, 1.504], [0.799, 4.062, 0.203]], "Si": [[6.121, 4.417, 0.167], [8.987, 10.135, 0.979], [5.895, 3.059, 2.982], [9.018, 0.694, 8.832], [4.943, 2.061, 9.6], [1.911, 5.078, 6.025], [5.024, 9.56, 7.311], [1.047, 10.259, 7.803], [0.357, 3.046, 1.382], [6.852, 7.815, 3.699], [9.695, 6.738, 3.804], [6.968, 0.178, 3.035], [0.701, 7.866, 6.029], [7.716, 3.373, 5.55], [1.179, 4.164, 9.293], [2.509, 6.413, 10.509], [5.832, 6.914, 6.572], [8.153, 8.463, 9.419], [5.227, 1.661, 6.541], [9.459, 0.871, 4.699], [3.373, 9.194, 2.28]]}}, "run_times": ["melt and quench on the learned potential PET-MAD-S 1.6 (with VASP's single points, to correct its pressure), 6 runs (98 to 101 atoms): 5,096 to 6,562 s each on 4 vCPUs (AMD EPYC).", "r²SCAN+rVV10 relaxation in VASP, 6 runs (98 to 101 atoms): 242 to 387 s each on 16 vCPUs (AMD EPYC, Intel Xeon).", "r²SCAN response to a field in VASP, 4 runs (98 to 101 atoms): 448 to 1,025 s each on 16 vCPUs (AMD EPYC, Intel Xeon).", "r²SCAN+rVV10 force constants in VASP, 4 runs (98 to 101 atoms): 488 to 610 s each on 16 vCPUs (AMD EPYC).", "r²SCAN+rVV10 elastic constants in VASP, 6 runs (98 to 101 atoms): 604 to 2,092 s each on 16 vCPUs (AMD EPYC, Intel Xeon).", "HSE06 levels in VASP, 4 runs (98 to 101 atoms): 79 to 141 s each on 16 vCPUs (AMD EPYC, Intel Xeon).", "r²SCAN optical spectrum in VASP, 4 runs (98 to 101 atoms): 276 to 637 s each on 16 vCPUs (AMD EPYC, Intel Xeon).", "r²SCAN response to a field in VASP (again, by damped steps, as the Born charges had missed their sum rule) (101 atoms): 1,503 s on 16 vCPUs (AMD EPYC)."]}